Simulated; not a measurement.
{"formula": "C12H20AuN3Se", "space_group": "P-1", "property": "electric field gradients and quadrupole couplings", "method": {"name": "r²SCAN+rVV10", "program": "dft", "known_error": "These runs use's own PAW data, which differ from the ground state's."}, "notes": ["The gradients are for atoms at rest. Vzz is the tensor's principal value of largest size. A coupling is the size of eQVzz/h, for the isotope's tabulated quadrupole moment Q (Stone, IAEA, INDC(NDS)-0833, 2021). A site's number counts its element's sites in the structure's order.", "Spin–orbit coupling is left out, which can move the gradients at and beside Au. In our tests it moved some heavy elements' by next to nothing, and Bi's in Bi₂Se₃ by over half.", "Our tests had no ²H, and no ¹⁴N in a molecule. Where water or a CH₃, NH₃ or NH₄ group turns, a measured coupling is an average, and can be far smaller.", "The remaining notes are on the crystal's structure and ground state.", "In a crystal of molecules, the gap in r²SCAN+rVV10 was typically 35 to 45% narrower than by G₀W₀ in our tests."], "caution": "The crystal's structure or ground state is in some doubt; see the notes after the results.", "values": {"sites": {"N1": {"Vzz_1e21_V_per_m2": -4.2, "asymmetry": 0.13, "isotope": "14N", "quadrupole_coupling_size_MHz": 2.08, "highest_NQR_line_MHz": 1.63}, "N2": {"Vzz_1e21_V_per_m2": -4.16, "asymmetry": 0.15, "isotope": "14N", "quadrupole_coupling_size_MHz": 2.05, "highest_NQR_line_MHz": 1.62}, "N3": {"Vzz_1e21_V_per_m2": -7.26, "asymmetry": 0.2, "isotope": "14N", "quadrupole_coupling_size_MHz": 3.59, "highest_NQR_line_MHz": 2.87}, "H1": {"Vzz_1e21_V_per_m2": 2.68, "asymmetry": 0.04, "isotope": "2H", "quadrupole_coupling_size_MHz": 0.185, "highest_NQR_line_MHz": 0.141}, "H2": {"Vzz_1e21_V_per_m2": 2.64, "asymmetry": 0.03, "isotope": "2H", "quadrupole_coupling_size_MHz": 0.182, "highest_NQR_line_MHz": 0.138}, "H3": {"Vzz_1e21_V_per_m2": 2.67, "asymmetry": 0.04, "isotope": "2H", "quadrupole_coupling_size_MHz": 0.185, "highest_NQR_line_MHz": 0.14}, "H4": {"Vzz_1e21_V_per_m2": 2.67, "asymmetry": 0.02, "isotope": "2H", "quadrupole_coupling_size_MHz": 0.185, "highest_NQR_line_MHz": 0.14}, "H5": {"Vzz_1e21_V_per_m2": 2.65, "asymmetry": 0.03, "isotope": "2H", "quadrupole_coupling_size_MHz": 0.183, "highest_NQR_line_MHz": 0.139}, "H6": {"Vzz_1e21_V_per_m2": 2.7, "asymmetry": 0.04, "isotope": "2H", "quadrupole_coupling_size_MHz": 0.187, "highest_NQR_line_MHz": 0.142}, "H7": {"Vzz_1e21_V_per_m2": 2.65, "asymmetry": 0.03, "isotope": "2H", "quadrupole_coupling_size_MHz": 0.183, "highest_NQR_line_MHz": 0.139}, "H8": {"Vzz_1e21_V_per_m2": 2.62, "asymmetry": 0.04, "isotope": "2H", "quadrupole_coupling_size_MHz": 0.181, "highest_NQR_line_MHz": 0.138}, "H9": {"Vzz_1e21_V_per_m2": 2.7, "asymmetry": 0.11, "isotope": "2H", "quadrupole_coupling_size_MHz": 0.187, "highest_NQR_line_MHz": 0.145}, "H10": {"Vzz_1e21_V_per_m2": 2.66, "asymmetry": 0.04, "isotope": "2H", "quadrupole_coupling_size_MHz": 0.184, "highest_NQR_line_MHz": 0.14}, "H11": {"Vzz_1e21_V_per_m2": 2.64, "asymmetry": 0.03, "isotope": "2H", "quadrupole_coupling_size_MHz": 0.182, "highest_NQR_line_MHz": 0.138}, "H12": {"Vzz_1e21_V_per_m2": 2.68, "asymmetry": 0.04, "isotope": "2H", "quadrupole_coupling_size_MHz": 0.185, "highest_NQR_line_MHz": 0.141}, "H13": {"Vzz_1e21_V_per_m2": 2.7, "asymmetry": 0.04, "isotope": "2H", "quadrupole_coupling_size_MHz": 0.187, "highest_NQR_line_MHz": 0.142}, "H14": {"Vzz_1e21_V_per_m2": 2.68, "asymmetry": 0.02, "isotope": "2H", "quadrupole_coupling_size_MHz": 0.185, "highest_NQR_line_MHz": 0.14}, "H15": {"Vzz_1e21_V_per_m2": 2.67, "asymmetry": 0.03, "isotope": "2H", "quadrupole_coupling_size_MHz": 0.185, "highest_NQR_line_MHz": 0.14}, "H16": {"Vzz_1e21_V_per_m2": 2.85, "asymmetry": 0.1, "isotope": "2H", "quadrupole_coupling_size_MHz": 0.197, "highest_NQR_line_MHz": 0.153}, "H17": {"Vzz_1e21_V_per_m2": 2.68, "asymmetry": 0.04, "isotope": "2H", "quadrupole_coupling_size_MHz": 0.185, "highest_NQR_line_MHz": 0.141}, "H18": {"Vzz_1e21_V_per_m2": 2.67, "asymmetry": 0.04, "isotope": "2H", "quadrupole_coupling_size_MHz": 0.184, "highest_NQR_line_MHz": 0.14}, "H19": {"Vzz_1e21_V_per_m2": 2.65, "asymmetry": 0.02, "isotope": "2H", "quadrupole_coupling_size_MHz": 0.183, "highest_NQR_line_MHz": 0.138}, "H20": {"Vzz_1e21_V_per_m2": 2.67, "asymmetry": 0.03, "isotope": "2H", "quadrupole_coupling_size_MHz": 0.184, "highest_NQR_line_MHz": 0.14}, "Au": {"Vzz_1e21_V_per_m2": -69.4, "asymmetry": 0.19, "Vzz_axis": "towards a neighbouring C", "isotope": "197Au", "quadrupole_coupling_size_MHz": 918, "highest_NQR_line_MHz": 462}, "C1": {"Vzz_1e21_V_per_m2": 0.92, "asymmetry": 0.3}, "C2": {"Vzz_1e21_V_per_m2": -3.06, "asymmetry": 0.21}, "C3": {"Vzz_1e21_V_per_m2": 0.96, "asymmetry": 0.42}, "C4": {"Vzz_1e21_V_per_m2": -2.76, "asymmetry": 0.16}, "C5": {"Vzz_1e21_V_per_m2": 3.8, "asymmetry": 0.03}, "C6": {"Vzz_1e21_V_per_m2": 3.76, "asymmetry": 0.05}, "C7": {"Vzz_1e21_V_per_m2": 0.87, "asymmetry": 0.2}, "C8": {"Vzz_1e21_V_per_m2": 0.85, "asymmetry": 0.18}, "C9": {"Vzz_1e21_V_per_m2": -2.5, "asymmetry": 0.28}, "C10": {"Vzz_1e21_V_per_m2": 0.88, "asymmetry": 0.39}, "C11": {"Vzz_1e21_V_per_m2": 0.85, "asymmetry": 0.1}, "C12": {"Vzz_1e21_V_per_m2": -3.33, "asymmetry": 0.01}, "Se": {"Vzz_1e21_V_per_m2": 55.6, "asymmetry": 0.57}}}, "structure": {"cell": {"a": 7.39, "b": 8.968, "c": 10.801, "alpha": 88.3, "beta": 82.89, "gamma": 83.72}, "sites": [["N", "2i", 0.0653, 0.2424, 0.4466], ["N", "2i", 0.0638, 0.7264, 0.7228], ["N", "2i", 0.3318, 0.5873, 0.2469], ["H", "2i", -0.0234, 0.6917, 0.0391], ["H", "2i", 0.004, 0.7937, 0.3011], ["H", "2i", 0.0965, 0.4151, 0.0781], ["H", "2i", 0.0861, 0.3807, 0.667], ["H", "2i", 0.0337, 0.9773, 0.8601], ["H", "2i", 0.1236, -0.0191, 0.5814], ["H", "2i", 0.1783, 0.2232, 0.0609], ["H", "2i", 0.2206, 0.2286, 0.7301], ["H", "2i", 0.1459, 0.6278, 0.4321], ["H", "2i", 0.1802, 0.9043, 0.971], ["H", "2i", 0.3042, -0.0155, 0.4567], ["H", "2i", 0.269, 0.9206, 0.8122], ["H", "2i", 0.3424, 0.3985, 0.4769], ["H", "2i", 0.2503, 0.5102, 0.8522], ["H", "2i", 0.3478, 0.0086, 0.6119], ["H", "2i", 0.3072, 0.5886, 0.6463], ["H", "2i", 0.2949, 0.627, 0.971], ["H", "2i", 0.439, 0.2312, 0.4017], ["H", "2i", 0.3973, 0.6539, 0.8174], ["H", "2i", 0.4731, 0.2589, 0.5587], ["Au", "2i", 0.2759, 0.0518, 0.2365], ["C", "2i", 0.0589, 0.3054, 0.0562], ["C", "2i", 0.0869, 0.2053, 0.3242], ["C", "2i", 0.1198, 0.2593, 0.6656], ["C", "2i", 0.098, 0.6692, 0.5242], ["C", "2i", 0.1056, 0.7358, 0.8547], ["C", "2i", 0.2026, 0.203, 0.5369], ["C", "2i", 0.1491, 0.8948, 0.8755], ["C", "2i", 0.2467, 0.0333, 0.5464], ["C", "2i", 0.179, 0.6504, 0.6303], ["C", "2i", 0.2722, 0.6248, 0.8733], ["C", "2i", 0.375, 0.278, 0.4907], ["C", "2i", 0.3888, 0.6954, 0.2025], ["Se", "2i", 0.5119, 0.1418, 0.872]], "relaxed_in": "r²SCAN+rVV10", "starting_structure": "a measured one from the Crystallography Open Database"}, "ground_state": {"method": "r²SCAN+rVV10", "program": "dft", "energy_above_hull_meV_per_atom": 143, "magnetic_order": "none"}, "notes_on_the_results": {"notes": ["By Löwdin's projections in the DFT code, Au's d orbitals hold 9.63 electrons, and dxy + dx²−y² − (dxz + dyz)/2 − dz² is +0.29, with z along the axis of Vzz. These counts move charge from anions to cations, so they compare only between sites with like neighbours, and to about 0.03 electron. A positive imbalance makes Vzz more positive, but uneven p orbitals, which aren't counted, often outweigh it.", "The gradient at Au is less sure than the known error says. Those of linear gold(I) were 11 to 38% too small, and those of square-planar gold(III) up to 1.9 mm/s off, most of all where the measured one is near zero.", "The remaining notes are on the crystal's structure and ground state.", "The crystal's relaxation moved far from the starting structure.", "Its volume ends 8% smaller and its cell's b ends 9% shorter than in the measured structure from which it began. The calculation leaves out thermal and zero-point expansion."]}, "run_times": {"this_property": ["r²SCAN+rVV10 single point with electric field gradients (74 atoms, 60 k-points): 52 s on 4 vCPUs (Intel Xeon).", "r²SCAN+rVV10 single point (74 atoms, 60 k-points): 78 s on 16 vCPUs (Intel Xeon).", "Together these used 24 vCPU-minutes."]}}